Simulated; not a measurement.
{"formula": "CePuI4", "space_group": "Imma", "property": "orbital make-up of the electronic states", "method": {"name": "r²SCAN+U (U = 1 eV on Ce and 1 eV on Pu), with Löwdin's projections of the states", "program": "dft", "known_error": "We haven't tested it with a U on an f shell, and without a U another choice of orbitals often changes a share by 10 to 60% of itself, and typically moves a centre by 0.1 eV, or by 0.3 for an early metal's d and 0.7 for a metal's p."}, "notes": ["The DFT code projects the states on free atoms' orbitals, made orthogonal by Löwdin's method, and our own script averages over energy, so counts and shares are approximate.", "A shell's centre is the mean energy of the middle 80% of its filled states, over all its element's atoms, and its marks are the means around their 10% and 90% points. Its count includes its share of the bonds, so a formally empty shell has one too.", "Energies are from the Fermi level, and states are counted down to −12 eV, or −17 for Ce 5d, Pu 6d and I 5p. A shell may have gaps between its marks, so its centre is a mean and needn't be a level. Weight in a distant band can pull a mark far out, and the centre too.", "The U lowers the filled states of the shell that it acts on and raises the empty ones, so these figures depend on its size.", "In reality the 5f states of Pu are much changed by spin–orbit coupling and by correlation, which are left out, so their figures are only a rough guide.", "Densities of states are of both spins, and are converged to about 5%, except beside narrow peaks and in dips. Those at the Fermi level are averaged over about 0.1 eV, so beside a steep edge they take in its tail.", "The rest of the states lies in shells that aren't named, such as most elements' outer s, or in no orbital, as between the atoms. Most metals' empty p shells aren't projected on, so their neighbours' counts and shares take in part of that weight.", "The d shells of Ce and Pu are wide enough to take in part of the neighbours' states, so their weight in the filled states and at the Fermi level can be too high.", "These states are calculated without spin–orbit coupling, which would split Ce 4f and I 5p.", "The remaining notes are on the crystal's structure and ground state.", "The ground state's moments on plutonium are the spins alone, without the orbital moments that spin–orbit coupling brings. The real moments on plutonium, and their order, may be quite different, and in many such metals they vanish.", "r²SCAN+U can choose the wrong magnetic order, or give one to a crystal that really has none."], "caution": "The crystal's structure or ground state is in some doubt; see the notes after the results.", "structure": {"cell": {"a": 9.195, "b": 8.739, "c": 12.9}, "sites": [["Ce", "4a", 0, 0, 0], ["Pu", "4c", 0.25, 0.25, 0.25], ["I", "8h", 0, 0.0105, 0.7487], ["I", "8i", 0.237, 0.25, 0.5008]], "relaxed_in": "r²SCAN+U (U = 1 eV on Ce and 1 eV on Pu)", "starting_structure": "a calculated one from the Alexandria database"}, "values": {"filled_shells": {"Ce 5d": {"electrons_per_atom": 1.8, "centre_eV": null, "lower_mark_eV": null, "upper_mark_eV": -0.2}, "Ce 4f": {"electrons_per_atom": 1.3, "centre_eV": -1.23, "lower_mark_eV": -2.0, "upper_mark_eV": -0.1}, "Pu 6d": {"electrons_per_atom": 1.6, "centre_eV": null, "lower_mark_eV": null, "upper_mark_eV": -1.7}, "Pu 5f": {"electrons_per_atom": 5.9, "centre_eV": -0.98, "lower_mark_eV": -1.5, "upper_mark_eV": -0.5}, "I 5p": {"electrons_per_atom": 5.2, "centre_eV": -4.53, "lower_mark_eV": -5.4, "upper_mark_eV": -3.9}}, "states_at_the_fermi_level_per_eV_per_atom": 0.53, "mean_states_per_eV_per_atom_in_ranges_from_the_fermi_level": {"−1.5 to 0 eV": 0.89, "−0.3 to 0 eV": 0.37, "0 to 0.3 eV": 0.57, "0 to 1.5 eV": 1.16}, "shares_at_the_fermi_level_percent": {"Ce 4f": 48, "Ce 5d": 24, "Pu 6d": 15, "Pu 5f": 5, "I 5p": 4, "the rest": 3}, "states_at_the_fermi_level_per_eV_per_atom_of_its_element": {"Ce 5d": 0.76, "Ce 4f": 1.53, "Pu 6d": 0.49, "Pu 5f": 0.15, "I 5p": 0.032}}, "ground_state": {"method": "r²SCAN+U", "program": "dft", "energy_above_hull_meV_per_atom": 23, "magnetic_order": "ferromagnetic"}, "notes_on_the_results": {"notes": ["Part of Ce 5d lies far down, among the s bands, which pull its lower mark down to −10.0 eV, and can pull its centre too, which comes out at −3.59 eV, so neither is given as a value.", "Part of Pu 6d lies far down, among the s bands, which pull its lower mark down to −14.6 eV, and can pull its centre too, which comes out at −5.87 eV, so neither is given as a value.", "Within 1.5 eV of the Fermi level the density of states, per eV and atom and averaged over about 0.1 eV, is highest (2.95) at −1.30 eV. It stays above half of that from −1.43 to −1.23 eV. Unaveraged, it is under 0.002, as in a gap or a very light band, from about −1.16 to −0.81 eV.", "The remaining notes are on the crystal's structure and ground state.", "The lowest calculated mixture of competing phases rests on the fitted energy of Pu, with which that metal's compounds can be off by 1 eV for each of its atoms. Alloys and other metal-rich compounds of Pu are left out in r²SCAN+U, and one of them might lower the mixture.", "The electrons with a U may settle in several states, and this is the lowest that a search found in this cell.", "The crystal comes out as a metal with its U, which suits insulators: a U favours moments, and an order of charges or orbitals that would open a gap can be missed.", "Spin–orbit coupling takes the ground state's density of states at the Fermi level from 0.53 to 0.67 per eV per atom."]}, "run_times": {"this_property": ["r²SCAN+U single point with density of states (12 atoms, 6×6×6 k-mesh, 11×11×11 k-mesh for the density of states, spin-polarised): 6.5 min on 32 vCPUs (Intel Xeon)."]}}